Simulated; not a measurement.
{"formula": "CrAlGe", "space_group": "Fdd2", "property": "relaxed structure and formation energy", "method": {"name": "r²SCAN", "program": "dft", "known_error": "On magnetic metals in our tests, it missed measured formation enthalpies by 0.08 eV per atom and volumes by 2% on average. Its competing phases and elements may have used any of our builds. Put on one zero, their energies agreed within 0.13 meV per atom in nine of ten, but about one magnetic run in fifty ended in another state."}, "notes": ["A learned potential took the relaxation's first steps, and DFT finished it. No distortion of lower symmetry was looked for, except any that an order of spins or orbitals brings, so the crystal may be unstable against one.", "The hull is built from a list of measured and predicted phases of these elements, in the same method. Most of those were relaxed by a learned potential and then loosely by DFT, which in a few left the potential's cell as it was.", "In our tests the cohesive energies of 22 transition metals missed by 0.4 eV per atom on average, and a compound carries its elements' errors in proportion.", "The states at the Fermi level are averaged over about 0.1 eV.", "The formation energy is relative to antiferromagnetic bcc Cr, fcc Al and diamond Ge.", "r²SCAN puts the magnetic metals Cr, Fe and Co too low in energy beside many of their compounds, so one that has been made can seem unstable, most of all where that element is among its competing phases. In our tests, the formation energies of CoSb, Co₂P, Zr₂Co, HfCo₂, FeGe, FeSi and Cr₃Si lay about 0.1 to 0.2 eV per atom above measured ones, but those of Pt's alloys with Cr or Fe (CrPt₃, FePt, FePt₃ and Fe₃Pt) lay about as far below.", "r²SCAN can give a metal moments that are too large, or that the real one lacks, and can choose the wrong order.", "r²SCAN's large moments on Cr made several metals' volumes over 5% too large in our tests."], "values": {"formation_energy_eV_per_atom": -0.047, "energy_above_hull_meV_per_atom": 108, "cohesive_energy_eV_per_atom": 3.7, "band_gap_eV": 0.0, "states_at_fermi_level_per_eV_per_atom": 0.39, "unenhanced_sommerfeld_coefficient_mJ_per_K2_per_mol_of_atoms": 0.93, "density_g_per_cm3": 5.7, "volume_Å3_per_atom": 14.71, "magnetic_order": "antiferromagnetic", "kind_of_order_is_decided_in_this_method": true, "net_moment_μB_per_formula_unit": 0.0, "dimensions_of_bonding": 3, "is_polar": true, "nearest_neighbours_Å": {"Al–Ge": 2.59, "Cr–Ge": 2.61}, "neighbours": {"Cr": "5 Ge (2 at 2.61, 2 at 2.76 and 1 at 2.80 Å) and 5 Al (2 at 2.61, 2 at 2.75 and 1 at 2.83 Å)", "Al": "5 Ge (2 at 2.59, 1 at 2.75 and 2 at 2.79 Å) and 5 Cr (2 at 2.61, 2 at 2.75 and 1 at 2.83 Å)", "Ge": "5 Al (2 at 2.59, 1 at 2.75 and 2 at 2.79 Å) and 5 Cr (2 at 2.61, 2 at 2.76 and 1 at 2.80 Å)"}, "shortest_distances_of_other_pairs_Å": {"Cr–Cr": 3.27, "Al–Al": 3.27, "Ge–Ge": 3.27}, "lowest_mixture_of_other_formulas": [{"formula": "CrAl", "space_group": "Pm-3m", "share_of_atoms": 0.667, "formation_energy_eV_per_atom": -0.232, "structure_is_by_analogy": true}, {"formula": "Ge", "share_of_atoms": 0.333}], "energy_above_that_mixture_meV_per_atom": 108}, "measured": ["Measured on CrAlGe (TiSi2 type, orthorhombic, Fddd): saturation moment per atom 0.138 μB (5 K, Arrott plot).", "Measured on CrAlGe (TiSi2 type, Fddd): saturation moment per atom 0.137 μB (5 K, spontaneous moment)."], "structure": {"cell": {"a": 4.772, "b": 8.831, "c": 8.377}, "sites": [["Cr", "8a", 0, 0, 0], ["Al", "8a", 0, 0, 0.3377], ["Ge", "8a", 0, 0, 0.6659]], "relaxed_in": "r²SCAN", "before_relaxation": {"source": "a calculated one from the Alexandria database", "space_group": "Fdd2", "cell": {"a": 4.734, "b": 8.634, "c": 8.153}, "sites": [["Cr", "8a", 0, 0, 0], ["Al", "8a", 0, 0, 0.3301], ["Ge", "8a", 0, 0, 0.671]]}}, "notes_on_the_results": {"notes": ["Another structure of this formula, one built by analogy with a form of MnAlGe, in space group P4/nmm, lies 50 meV per atom below the crystal. That structure has a formation energy of −0.097 eV per atom and 15.8 Å³ per atom, and is listed with 6 atoms in its primitive cell. On its own mesh of k-points, that structure's gap is zero in r²SCAN.", "The relaxed crystal is itself among the listed phases, one from Alexandria."]}, "run_times": {"relaxation_and_ground_state": ["The learned potential PET-OMat, first guess at the structure, which DFT may not use (6 atoms): 8 s on 4 vCPUs (Intel Xeon).", "r²SCAN single point, 13 runs (6 atoms): from 8 s (5×5×5 k-mesh, spin-polarised) to 34 s (1,080 k-points, spin-polarised) on 4 vCPUs (AMD EPYC), summing to 3.8 min.", "r²SCAN single point, 17 runs (spin-polarised): from 7 s (12 atoms, 256 k-points, light settings) to 30 s (24 atoms, 180 k-points, light settings) on 16 vCPUs (AMD EPYC), summing to 4.7 min.", "r²SCAN relaxation, 8 runs (spin-polarised): from 9 s (6 atoms, 8×8×8 k-mesh, 5 steps) to 76 s (24 atoms, 144 k-points, 7 steps) on 16 vCPUs (AMD EPYC), summing to 5.3 min.", "r²SCAN single point with band energies (6 atoms, 960 k-points, bands at 708 k-points, spin-polarised): 30 s on 16 vCPUs (AMD EPYC).", "Together these used 3.1 vCPU-hours."]}}